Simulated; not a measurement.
{"formula": "Nb3Mo2Au", "space_group": "P4/mmm", "property": "orbital make-up of the electronic states", "method": {"name": "r²SCAN, with Löwdin's projections of the states", "program": "our DFT code", "known_error": "In our tests on 61 crystals, our DFT code and VASP agreed within 0.05 eV on a centre and 1 point on a share nine times in ten, but another choice of orbitals often changes a share by 10 to 60% of itself, and typically moves a centre by 0.1 eV, or by 0.3 for an early metal's d and 0.7 for a metal's p."}, "notes": ["Our DFT code projects the states on free atoms' orbitals, made orthogonal by Löwdin's method, and our own script averages over energy, so counts and shares are approximate.", "A shell's centre is the mean energy of the middle 80% of its filled states, over all its element's atoms, and its marks are the means around their 10% and 90% points. Its count includes its share of the bonds, so a formally empty shell has one too.", "Energies are from the Fermi level, and states are counted down to −12 eV, or −17 for Nb 4d and Mo 4d. A shell may have gaps between its marks, so its centre is a mean and needn't be a level. Weight in a distant band can pull a mark far out, and the centre too.", "Densities of states are of both spins, and are converged to about 5%, except beside narrow peaks and in dips. Those at the Fermi level are averaged over about 0.1 eV, so beside a steep edge they take in its tail.", "The rest of the states lies in shells that aren't named, such as most elements' outer s, or in no orbital, as between the atoms. Most metals' empty p shells aren't projected on, so their neighbours' counts and shares take in part of that weight.", "These states are calculated without spin–orbit coupling, which would split Au 5d."], "values": {"filled_shells": {"Nb 4d": {"electrons_per_atom": 4.2, "centre_eV": -2.26, "lower_mark_eV": -4.8, "upper_mark_eV": -0.5}, "Mo 4d": {"electrons_per_atom": 5.3, "centre_eV": -2.17, "lower_mark_eV": -3.8, "upper_mark_eV": -0.7}, "Au 5d": {"electrons_per_atom": 9.5, "centre_eV": -5.42, "lower_mark_eV": -6.2, "upper_mark_eV": -3.3}}, "states_at_the_fermi_level_per_eV_per_atom": 0.93, "mean_states_per_eV_per_atom_in_ranges_from_the_fermi_level": {"−1.5 to 0 eV": 0.95, "−0.3 to 0 eV": 0.93, "0 to 0.3 eV": 0.73, "0 to 1.5 eV": 0.68}, "shares_at_the_fermi_level_percent": {"Nb 4d": 58, "Mo 4d": 23, "Au 5d": 6, "the rest": 14}, "states_at_the_fermi_level_per_eV_per_atom_of_its_element": {"Nb 4d": 1.07, "Mo 4d": 0.63, "Au 5d": 0.31}}, "structure": {"cell": {"a": 3.275, "c": 9.58}, "sites": [["Nb", "1a", 0, 0, 0], ["Nb", "2g", 0, 0, 0.3207], ["Mo", "2h", 0.5, 0.5, 0.1691], ["Au", "1d", 0.5, 0.5, 0.5]], "relaxed_in": "r²SCAN", "starting_structure": "a calculated one from the Alexandria database"}, "ground_state": {"method": "r²SCAN", "program": "our DFT code", "energy_above_hull_meV_per_atom": 66, "magnetic_order": "none"}, "notes_on_the_results": {"notes": ["Within 1.5 eV of the Fermi level the density of states, per eV and atom and averaged over about 0.1 eV, is highest (1.45) at the lower end of that range. Within 1.5 eV of the Fermi level it is lowest (0.41) at +0.90 eV."]}, "run_times": {"this_property": ["Our DFT code, r²SCAN single point with density of states (6 atoms, 484 k-points, 2,800-point k-mesh for the density of states): 32 s on 4 vCPUs (AMD EPYC)."]}}